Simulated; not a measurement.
{"formula": "SrZrO3", "space_group": "P4/mbm", "property": "effective masses", "method": {"name": "r²SCAN without spin–orbit coupling or phonons, as the bare bands' conductivity masses, averaged over each edge's carriers at 300 K", "program": "The DFT code and BoltzTraP2 26.3.1", "known_error": "In our tests against HSE06 with spin–orbit coupling, r²SCAN's mean masses were 8% off for the electrons of 12 semiconductors and 13% off for the holes of nine, which were mostly too light."}, "notes": ["A carrier's mass is the harmonic mean over directions.", "The distance to the next band is the least at one k-point, among the states within 0.1 eV of the edge.", "The remaining notes are on the crystal's structure and ground state.", "The gap in r²SCAN is typically 20 to 30% too narrow, by our tests."], "structure": {"cell": {"a": 5.775, "c": 4.185}, "sites": [["Sr", "2c", 0, 0.5, 0.5], ["Zr", "2a", 0, 0, 0], ["O", "2b", 0, 0, 0.5], ["O", "4g", 0.1941, 0.6941, 0]], "relaxed_in": "r²SCAN", "starting_structure": "a calculated one from the Materials Project"}, "values": {"electron_mass_mₑ": 0.56, "electron_masses_by_direction_mₑ": {"in the ab plane": 0.73, "along c": 0.39}, "electron_density_of_states_mass_mₑ": 1.1, "effective_density_of_conduction_states_at_300_K_per_cm3": 3e+19, "conduction_bottom_at": "Γ", "distance_to_the_next_conduction_band_eV": 0.0, "hole_mass_mₑ": 1.7, "hole_masses_by_direction_mₑ": {"in the ab plane": 2.8, "along c": 0.97}, "hole_density_of_states_mass_mₑ": 3.2, "effective_density_of_valence_states_at_300_K_per_cm3": 1.4e+20, "valence_top_at": "Z", "distance_to_the_next_valence_band_eV": 0.0}, "ground_state": {"method": "r²SCAN", "program": "dft", "energy_above_hull_meV_per_atom": 17, "magnetic_order": "none"}, "notes_on_the_results": {"notes": ["Two bands meet at the conduction bottom.", "Two bands meet at the valence top.", "The remaining notes are on the crystal's structure and ground state.", "The crystal lies 17 meV per atom above another structure of this formula, a measured one (COD 1528398) in space group Pnma."]}, "run_times": {"this_property": ["r²SCAN single point with band energies, 2 runs (10 atoms, 72 k-points): 10 s (bands at 48 k-points) and 16 s (bands at 103 k-points) on 4 vCPUs (AMD EPYC).", "r²SCAN single point with band energies, 4 runs (10 atoms, 72 k-points): from 7 s (bands at 242 k-points) to 15 s (bands at 320 k-points) on 16 vCPUs, summing to 40 s.", "BoltzTraP2, band interpolation and Boltzmann transport (10 atoms, 7 bands, 600 irreducible k-points): 26 s on 4 vCPUs (AMD EPYC).", "Together these used 14 vCPU-minutes."]}}